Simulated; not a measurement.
{"formula": "Ca11Mn2N10", "space_group": "Cm", "property": "dielectric response", "method": {"name": "r²SCAN finite displacements for the vibrations and the Born charges, by forces and Berry phases, and HSE06 perturbation theory for the electronic permittivity, at 0 K, in its magnetic order", "program": "dft", "known_error": "In our tests of this method on magnetic insulators in which HSE06 gave a value, most of them with a U, the electronic permittivity was typically 5% from the measured one (12 crystals, whose mean errors reached 10%), and the static one typically 7% (15, many measured at room temperature, whose mean errors reached 21%)."}, "notes": ["Perturbation theory here doesn't take r²SCAN with spin, so the electronic permittivity is HSE06's, on the same structure.", "The indices and the reflectance, at normal incidence, hold well below the gap and above the vibrations, and the polarisability is by Clausius and Mossotti's relation. A single permittivity is a mean over directions, and the single index and the reflectance follow from the mean electronic permittivity. The principal indices are listed lowest first, and the birefringence is their spread.", "Tensors have x along a and y in the plane of a and b, and a Born tensor is that of the atom at its site's listed position, with a row for each direction of the field. An element's sites are numbered in the structure's order.", "The listed frequencies are harmonic, at Γ and transverse, with each degenerate set given once. Stability away from Γ wasn't calculated.", "The static permittivity is for a cell that keeps its shape, so it leaves out any part from a piezoelectric strain.", "The remaining notes are on the crystal's structure and ground state.", "r²SCAN can choose the wrong magnetic order, or give one to a crystal that really has none."], "caution": "Some of these results are doubtful; see the notes after them.", "structure": {"cell": {"a": 6.327, "b": 10.416, "c": 12.293, "beta": 93.53}, "sites": [["Ca", "2a", 0, 0, 0], ["Ca", "2a", 0.2025, 0, 0.3627], ["Ca", "2a", 0.4202, 0, 0.6184], ["Ca", "4b", 0.017, 0.1951, 0.6103], ["Ca", "4b", 0.1007, 0.3066, 0.3794], ["Ca", "4b", 0.4097, 0.2154, 0.8655], ["Ca", "4b", 0.4544, 0.1965, 0.1186], ["Mn", "2a", 0.7884, 0, 0.2407], ["Mn", "2a", 0.8301, 0, 0.7476], ["N", "2a", 0.0878, 0, 0.7282], ["N", "2a", 0.5148, 0, 0.2555], ["N", "4b", 0.1637, 0.1965, 0.9957], ["N", "4b", 0.1873, 0.3577, 0.7296], ["N", "4b", 0.3073, 0.166, 0.494], ["N", "4b", 0.4088, 0.3575, 0.2641]], "relaxed_in": "r²SCAN", "starting_structure": "a calculated one from the Alexandria database"}, "values": {"static_permittivity": 18.7, "electronic_permittivity": 5.08, "ionic_permittivity": 13.6, "refractive_index": 2.25, "principal_refractive_indices": [2.148, 2.229, 2.381], "birefringence": 0.232, "reflectance_below_the_gap": 0.149, "electronic_polarisability_Å3_per_formula_unit": 55.6, "static_permittivity_tensor": [[14.0, 0, 0.6], [0, 31.2, 0], [0.6, 0, 11.0]], "electronic_permittivity_tensor": [[4.96, 0, 0.07], [0, 5.67, 0], [0.07, 0, 4.63]], "born_charges_e": [{"site": "Ca1", "mean": 2.04, "tensor": [[1.42, 0, 0.05], [0, 2.7, 0], [-0.03, 0, 2.0]]}, {"site": "Ca2", "mean": 2.14, "tensor": [[2.57, 0, 0.14], [0, 1.8, 0], [0.38, 0, 2.05]]}, {"site": "Ca3", "mean": 2.07, "tensor": [[2.45, 0, 0.32], [0, 1.7, 0], [0.45, 0, 2.05]]}, {"site": "Ca4", "mean": 2.25, "tensor": [[2.06, 0.33, -0.14], [0.6, 2.57, 0.05], [-0.19, -0.29, 2.11]]}, {"site": "Ca5", "mean": 2.2, "tensor": [[2.07, 0.2, -0.1], [0.58, 2.36, -0.12], [-0.18, -0.32, 2.17]]}, {"site": "Ca6", "mean": 2.25, "tensor": [[2.51, 0.18, -0.08], [-0.37, 1.99, 0.07], [-0.07, -0.06, 2.27]]}, {"site": "Ca7", "mean": 2.02, "tensor": [[2.07, -0.25, 0.07], [0.06, 1.89, 0.03], [0.24, -0.27, 2.11]]}, {"site": "Mn1", "mean": 1.58, "tensor": [[1.63, 0, 0.38], [0, 5.34, 0], [0.27, 0, -2.24]]}, {"site": "Mn2", "mean": 2.11, "tensor": [[1.97, 0, -0.21], [0, 6.77, 0], [-0.03, 0, -2.42]]}, {"site": "N1", "mean": -2.37, "tensor": [[-3.73, 0, 0.72], [0, -2.55, 0], [0.57, 0, -0.84]]}, {"site": "N2", "mean": -2.39, "tensor": [[-3.52, 0, 0.53], [0, -2.4, 0], [0.22, 0, -1.26]]}, {"site": "N3", "mean": -2.95, "tensor": [[-3.2, -0.08, -0.05], [-0.23, -2.72, -0.08], [-0.14, -0.06, -2.92]]}, {"site": "N4", "mean": -2.85, "tensor": [[-2.08, -1.17, -0.25], [-1.6, -5.25, -0.84], [-0.24, -0.18, -1.23]]}, {"site": "N5", "mean": -3.04, "tensor": [[-2.95, 0.09, -0.03], [0.13, -3.06, 0.06], [-0.05, -0.04, -3.1]]}, {"site": "N6", "mean": -2.47, "tensor": [[-1.86, 1.11, -0.39], [1.14, -4.46, 0.83], [-0.29, 0.28, -1.09]]}], "infrared_active_frequencies_cm-1": [57, 64, 88, 91, 116, 125, 141, 151, 155, 163, 164, 168, 170, 181, 183, 185, 189, 191, 194, 203, 206, 208, 211, 218, 222, 228, 231, 242, 246, 250, 253, 265, 266, 280, 283, 285, 287, 293, 294, 302, 304, 322, 325, 348, 362, 366, 368, 373, 374, 376, 384, 384, 391, 404, 437, 448, 454, 483, 515, 550, 591, 729, 750, 785, 857, 863], "permittivity_that_each_adds": [0.9, 3.83, 0.0, 0.0, 0.26, 0.53, 0.28, 0.0, 0.21, 0.19, 0.02, 0.06, 0.31, 0.33, 0.03, 0.05, 0.22, 0.08, 0.01, 0.0, 0.2, 0.0, 0.02, 0.58, 0.0, 0.1, 0.06, 0.43, 0.0, 0.56, 0.06, 0.13, 0.01, 0.0, 0.22, 0.06, 0.0, 0.0, 0.05, 0.02, 0.32, 0.05, 0.02, 0.69, 0.04, 0.15, 0.34, 0.2, 0.24, 0.18, 0.0, 0.0, 0.01, 0.05, 0.01, 0.23, 0.07, 0.38, 0.0, 0.0, 0.38, 0.22, 0.08, 0.05, 0.01, 0.05], "other_optical_frequencies_cm-1": [], "highest_polar_longitudinal_frequency_cm-1": 886}, "ground_state": {"method": "r²SCAN", "program": "dft", "energy_above_hull_meV_per_atom": 79, "magnetic_order": "ferromagnetic", "kind_of_order_is_decided_in_this_method": false}, "notes_on_the_results": {"notes": ["Those differ slightly, which adds to the error of any difference between the runs, and can by itself fail a check.", "Of the 13.6 that the ions add to the mean permittivity, 3.83 comes from the vibration at 64 cm⁻¹ (kinetic energy 78% Ca and 20% N). The lowest vibration that adds 0.1 or more is at 57 cm⁻¹ (79% Ca and 15% N), and adds 0.90. The polar vibrations' mean frequency, weighted by what each adds and taken over inverse squares, is 99 cm⁻¹.", "The lowest optical vibration's kinetic energy is 79% Ca and 15% N, and the highest one's 83% N and 17% Mn.", "Where the gap without exact exchange is narrow or closed, as it is here, HSE06's electronic permittivity can be far off.", "A comparison in PBEsol, with a U of 3.9 eV on Mn, on the crystal relaxed again, gave no result. In PBEsol+U the least direct gap is only 0.19 eV, under our limit of 0.3 eV, below which the response to a field may not be converged. That relaxation, and any run in PBEsol with phonons or Berry phases, count in this record's times, but not in its values.", "The remaining notes are on the crystal's structure and ground state.", "The magnetic order is undecided, since the lowest states are too close to rank with confidence.", "Without a U, the gap in r²SCAN of a compound with moments on an open d shell can be several times too narrow."]}, "run_times": {"this_property": ["r²SCAN finite-difference Γ-point phonons with their ground state (23 atoms, 108 k-points, spin-polarised): 26 min on 16 vCPUs (AMD EPYC).", "r²SCAN single point with Berry-phase polarisation, 77 runs (23 atoms, 108 k-points, spin-polarised): 20 to 50 s each on 16 vCPUs (AMD EPYC), summing to 43 min.", "HSE06 single point (23 atoms, 24 k-points, spin-polarised): 72 s on 16 vCPUs (AMD EPYC).", "HSE06 DFPT permittivity and Born charges with their ground state (23 atoms, 24 k-points, further k-points of its own for the field's response, spin-polarised): 8.2 min on 32 vCPUs (AMD EPYC).", "r²SCAN finite-difference Γ-point phonons with their ground state (23 atoms, 384 k-points, spin-polarised): 2.6 h on 16 vCPUs (AMD EPYC).", "PBEsol+U single point, 8 runs (23 atoms, spin-polarised): from 10 s (18 k-points, light settings) to 35 s (32 k-points) on 4 vCPUs (AMD EPYC), summing to 2.6 min.", "PBEsol+U single point, 2 runs (23 atoms, spin-polarised): 19 s (108 k-points) and 21 s (128 k-points) on 16 vCPUs (AMD EPYC).", "PBEsol+U search for the lowest filling of the orbitals, 2 runs (23 atoms, 9 k-points, spin-polarised, light settings): 13 to 58 s each on 4 vCPUs (AMD EPYC).", "PBEsol+U relaxation (23 atoms, 50 k-points, spin-polarised, 7 steps): 30 s on 16 vCPUs (AMD EPYC).", "PBEsol+U single point with band energies, 2 runs (23 atoms, 108 k-points, spin-polarised): 21 s (bands at 13 k-points) and 36 s (bands at 109 k-points) on 16 vCPUs (AMD EPYC).", "Together these used 66 vCPU-hours."]}}